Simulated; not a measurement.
{"formula": "Sc6Fe2Cu", "space_group": "Immm", "property": "relaxed structure and formation energy", "method": {"name": "r²SCAN", "program": "dft", "known_error": "On magnetic metals in our tests, it missed measured formation enthalpies by 0.08 eV per atom and volumes by 2% on average. Its competing phases and elements may have used any of our builds. Put on one zero, their energies agreed within 0.13 meV per atom in nine of ten, but about one magnetic run in fifty ended in another state."}, "notes": ["A learned potential took the relaxation's first steps, and DFT finished it. No distortion of lower symmetry was looked for, except any that an order of spins or orbitals brings, so the crystal may be unstable against one.", "The hull is built from a list of measured and predicted phases of these elements, in the same method. Most of those were relaxed by a learned potential and then loosely by DFT, which in a few left the potential's cell as it was.", "In our tests the cohesive energies of 22 transition metals missed by 0.4 eV per atom on average, and a compound carries its elements' errors in proportion.", "The states at the Fermi level are averaged over about 0.1 eV.", "A label such as Sc1 counts that element's sites, in the structure's order.", "The formation energy is relative to hcp Sc (ferromagnetic in r²SCAN, unlike the real metal; the moments lower that metal by about 40 meV per Sc atom), ferromagnetic bcc Fe and fcc Cu.", "Our list of phases has no other structure of this formula, so none was compared.", "r²SCAN puts the magnetic metals Cr, Fe and Co too low in energy beside many of their compounds, so one that has been made can seem unstable, most of all where that element is among its competing phases. In our tests, the formation energies of CoSb, Co₂P, Zr₂Co, HfCo₂, FeGe, FeSi and Cr₃Si lay about 0.1 to 0.2 eV per atom above measured ones, but those of Pt's alloys with Cr or Fe (CrPt₃, FePt, FePt₃ and Fe₃Pt) lay about as far below.", "r²SCAN can give a metal moments that are too large, or that the real one lacks, and can choose the wrong order."], "structure": {"cell": {"a": 9.028, "b": 8.73, "c": 9.019}, "sites": [["Sc", "8l", 0, 0.3037, 0.2463], ["Sc", "8m", 0.2081, 0, 0.1784], ["Sc", "8n", 0.2729, 0.3209, 0], ["Fe", "4g", 0, 0.1325, 0], ["Fe", "4i", 0, 0, 0.3795], ["Cu", "2b", 0, 0.5, 0.5], ["Cu", "2d", 0.5, 0, 0.5]], "relaxed_in": "r²SCAN", "before_relaxation": {"source": "a calculated one from the Alexandria database", "space_group": "Immm", "cell": {"a": 8.668, "b": 8.674, "c": 9.231}, "sites": [["Sc", "8l", 0, 0.3048, 0.2454], ["Sc", "8m", 0.1861, 0, 0.1712], ["Sc", "8n", 0.275, 0.3192, 0], ["Fe", "4g", 0, 0.1747, 0], ["Fe", "4i", 0, 0, 0.3843], ["Cu", "2b", 0, 0.5, 0.5], ["Cu", "2d", 0.5, 0, 0.5]]}}, "values": {"formation_energy_eV_per_atom": -0.025, "energy_above_hull_meV_per_atom": 98, "cohesive_energy_eV_per_atom": 4.18, "band_gap_eV": 0.0, "states_at_fermi_level_per_eV_per_atom": 1.09, "unenhanced_sommerfeld_coefficient_mJ_per_K2_per_mol_of_atoms": 2.58, "density_g_per_cm3": 4.16, "volume_Å3_per_atom": 19.74, "magnetic_order": "ferromagnetic", "kind_of_order_is_decided_in_this_method": true, "net_moment_μB_per_formula_unit": 1.29, "dimensions_of_bonding": 3, "is_polar": false, "nearest_neighbours_Å": {"Fe–Fe": 2.17, "Sc–Fe": 2.61, "Sc–Cu": 2.81}, "neighbours": {"Sc1": "2 Fe at 2.68 and 2.91 Å, 2 Cu at 2.81 and 2.86 Å and 9 Sc at 3.22 to 3.43 Å", "Sc2": "3 Fe (1 at 2.61 and 2 at 2.73 Å), 1 Cu at 3.09 Å and 9 Sc at 3.22 to 3.31 Å", "Sc3": "3 Fe (2 at 2.80 and 1 at 2.96 Å), 2 Cu at 2.92 and 3.47 Å and 9 Sc at 3.13 to 3.32 Å", "Fe1": "1 Fe at 2.31 Å, 8 Sc (2 at 2.68, 4 at 2.73 and 2 at 2.96 Å) and 1 Cu at 3.21 Å", "Fe2": "1 Fe at 2.17 Å and 8 Sc (2 at 2.61, 4 at 2.80 and 2 at 2.91 Å)", "Cu1": "12 Sc (4 at 2.86, 4 at 3.09 and 4 at 3.47 Å) [distorted icosahedron]", "Cu2": "8 Sc (4 at 2.81 and 4 at 2.92 Å) and 2 Fe at 3.21 Å"}, "lowest_mixture_of_other_formulas": [{"formula": "Sc2Cu", "space_group": "Pnma", "share_of_atoms": 0.333, "formation_energy_eV_per_atom": -0.205, "structure_is_by_analogy": true}, {"formula": "ScFe2", "space_group": "Fd-3m", "share_of_atoms": 0.333, "formation_energy_eV_per_atom": -0.164, "structure_is_from": "the Materials Project"}, {"formula": "Sc", "share_of_atoms": 0.333}], "energy_above_that_mixture_meV_per_atom": 98}, "run_times": {"relaxation_and_ground_state": ["The learned potential PET-OMat, first guess at the structure, which DFT may not use (18 atoms): 15 s on 4 vCPUs (AMD EPYC).", "r²SCAN single point, 2 runs (18 atoms): 32 s (3×3×3 k-mesh, spin-polarised) and 43 s (5×5×5 k-mesh, light settings) on 4 vCPUs (Intel Xeon).", "r²SCAN single point, 31 runs (spin-polarised): from 20 s (18 atoms, 5×5×5 k-mesh, light settings) to 3.9 min (72 atoms, 64 k-points) on 16 vCPUs, summing to 43 min.", "r²SCAN relaxation, 4 runs (spin-polarised): from 91 s (36 atoms, 54 k-points, 6 steps) to 6.3 min (72 atoms, 24 k-points, 10 steps) on 16 vCPUs (Intel Xeon), summing to 16 min.", "r²SCAN single point, 3 runs (18 atoms, spin-polarised, light settings): from 55 s (5×5×5 k-mesh) to 99 s (192 k-points) on 16 vCPUs (Intel Xeon), summing to 4.0 min.", "r²SCAN single point with band energies (18 atoms, 256 k-points, bands at 102 k-points, spin-polarised): 2.0 min on 16 vCPUs (Intel Xeon).", "Together these used 17 vCPU-hours."]}}